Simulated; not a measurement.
{"formula": "Ca8Pt3Au2", "space_group": "Cmmm", "property": "electric field gradients and quadrupole couplings", "method": {"name": "r²SCAN", "program": "dft", "known_error": "These runs use's own PAW data, which differ from the ground state's."}, "notes": ["The gradients are for atoms at rest. Vzz is the tensor's principal value of largest size. A coupling is the size of eQVzz/h, for the isotope's tabulated quadrupole moment Q (Stone, IAEA, INDC(NDS)-0833, 2021). A site's number counts its element's sites in the structure's order.", "Spin–orbit coupling is left out, which can move the gradients at and beside Pt and Au. In our tests it moved some heavy elements' by next to nothing, and Bi's in Bi₂Se₃ by over half."], "caution": "Some of these results are doubtful; see the notes after them.", "structure": {"cell": {"a": 9.956, "b": 14.165, "c": 4.98}, "sites": [["Ca", "4i", 0, 0.1198, 0], ["Ca", "4i", 0, 0.3813, 0], ["Ca", "8q", 0.2478, 0.3808, 0.5], ["Pt", "2c", 0.5, 0, 0.5], ["Pt", "4g", 0.2473, 0, 0], ["Au", "4j", 0, 0.2495, 0.5]], "relaxed_in": "r²SCAN", "starting_structure": "a calculated one from the Alexandria database"}, "values": {"sites": {"Ca1": {"Vzz_1e21_V_per_m2": 0.76, "asymmetry": 0.52, "isotope": "43Ca", "quadrupole_coupling_size_MHz": 0.753, "highest_NQR_line_MHz": 0.157}, "Ca2": {"Vzz_1e21_V_per_m2": -1.85, "asymmetry": 0.65, "isotope": "43Ca", "quadrupole_coupling_size_MHz": 1.82, "highest_NQR_line_MHz": 0.373}, "Ca3": {"Vzz_1e21_V_per_m2": -1.63, "asymmetry": 0.42, "isotope": "43Ca", "quadrupole_coupling_size_MHz": 1.61, "highest_NQR_line_MHz": 0.338}, "Pt1": {"Vzz_1e21_V_per_m2": -3.02, "asymmetry": 0.3}, "Pt2": {"Vzz_1e21_V_per_m2": 5.52, "asymmetry": 0.72}, "Au": {"Vzz_1e21_V_per_m2": -6.8, "asymmetry": 0.03, "Vzz_axis": "along b", "isotope": "197Au", "quadrupole_coupling_size_MHz": 90.0, "highest_NQR_line_MHz": 45.0}}}, "ground_state": {"method": "r²SCAN", "program": "dft", "energy_above_hull_meV_per_atom": 61, "magnetic_order": "none"}, "notes_on_the_results": {"notes": ["At Au, a coarser mesh of k-points changes the gradient by 8%.", "By Löwdin's projections in the DFT code, Au's d orbitals hold 9.70 electrons, and dxy + dx²−y² − (dxz + dyz)/2 − dz² is +0.01, with z along the axis of Vzz. These counts move charge from anions to cations, so they compare only between sites with like neighbours, and to about 0.03 electron. A positive imbalance makes Vzz more positive, but uneven p orbitals, which aren't counted, often outweigh it.", "The gradient at Pt1 and Pt2 is what is left of large parts that cancel.", "The gradient at Au is less sure than the known error says. Those of linear gold(I) were 11 to 38% too small, and those of square-planar gold(III) up to 1.9 mm/s off, most of all where the measured one is near zero.", "At Ca1, Ca2, Ca3, Pt1 and Pt2, a coarser mesh of k-points may change the gradient by up to a quarter, or by 0.04 × 10²¹ V/m² where it is small.", "We haven't compared a gradient at Pt1 and Pt2 with measurement, so the known error doesn't cover it."]}, "run_times": {"this_property": ["r²SCAN single point with electric field gradients (13 atoms, 600 k-points): 2.4 min on 4 vCPUs (Intel Xeon).", "r²SCAN single point with electric field gradients on a coarser k-mesh as a check (13 atoms, 250 k-points): 55 s on 4 vCPUs (Intel Xeon).", "r²SCAN single point (13 atoms, 250 k-points): 16 s on 16 vCPUs (AMD EPYC).", "Together these used 17 vCPU-minutes."]}}